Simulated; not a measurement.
{"formula": "KNaPb2F6", "space_group": "P2_1/c", "property": "Bader charges", "method": {"name": "r²SCAN, with Bader's analysis of the density", "program": "our DFT code", "known_error": "In our tests on over 100 crystals, our DFT code's and VASP's mean charges of an element differed by 0.01 e in the median, and by about 0.3 e at most, in perchlorates, where our DFT code's match a calculation with all the electrons."}, "notes": ["A Bader charge is not an oxidation state: in a salt it's usually smaller, and in an alloy it also counts how the atoms share the space.", "Our own script averages the atoms' charges, and gives any maximum of the density on a bond between two like atoms of a non-metal or metalloid to those atoms.", "The values leave out spin–orbit coupling.", "The remaining notes are on the crystal's structure and ground state.", "Without spin–orbit coupling, the gap in r²SCAN of a halide of Tl or Pb is typically about 10% too narrow.", "With spin–orbit coupling a gap in r²SCAN is usually too narrow, so it needn't be nearer the real one than the gap without."], "structure": {"cell": {"a": 6.038, "b": 6.722, "c": 10.419, "beta": 124.82}, "sites": [["K", "2a", 0, 0, 0], ["Na", "2d", 0.5, 0, 0.5], ["Pb", "4e", 0.2164, 0.0514, 0.7259], ["F", "4e", 0.138, 0.1434, 0.4815], ["F", "4e", 0.1774, 0.7452, 0.375], ["F", "4e", 0.4264, 0.1136, 0.2732]], "relaxed_in": "r²SCAN", "starting_structure": "a calculated one from the Alexandria database"}, "values": {"mean_charges_e": {"K": 0.88, "Na": 0.9, "Pb": 1.56, "F": -0.82}, "mean_basin_volumes_Å3": {"K": 19.2, "Na": 8.1, "Pb": 23.7, "F": 16.5}}, "ground_state": {"method": "r²SCAN", "program": "our DFT code", "energy_above_hull_meV_per_atom": 29, "magnetic_order": "none"}, "run_times": {"this_property": ["Our DFT code, r²SCAN single point with Bader charges (20 atoms, 120 k-points): 14 s on 16 vCPUs (Intel Xeon)."]}}